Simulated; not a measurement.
{"formula": "HfTiGe2O8", "space_group": "I-4m2", "property": "spin–orbit splittings at the band edges", "method": {"name": "r²SCAN with spin–orbit coupling", "program": "dft", "known_error": "In our tests on 11 semiconductors with no atom heavier than tellurium, r²SCAN's split-off energies were typically 5% under the measured ones (in Carrier and Wei, arXiv:cond-mat/0403409), while its gaps are usually too narrow, and its spin splittings have had only one test against measurement (Sakano et al., arXiv:1205.3005)."}, "notes": ["The bands, and so the gap, were made self-consistent with spin–orbit coupling, with no atom moved.", "Coordinates of k are in the reciprocal axes of the conventional cell.", "The remaining notes are on the crystal's structure and ground state.", "In a wide-gap oxide of Ti, V, Nb, Ta, Mo or W, the gap in r²SCAN is typically 0 to 15% below the measured edge of absorption, by our tests."], "values": {"r²SCAN_gap_without_the_coupling_eV": 3.22, "r²SCAN_gap_with_the_coupling_eV": 3.22, "valence_top_at": "Γ", "conduction_bottom_at": "zone-boundary point k = (0.5, 0.5, 0)", "valence_spin_splitting_meV": 0, "valence_spin_splitting_coefficient_α_eV_Å": "under 0.05", "conduction_spin_splitting_meV": 0, "conduction_spin_splitting_coefficient_α_eV_Å": "under 0.05"}, "structure": {"cell": {"a": 6.525, "c": 6.232}, "sites": [["Hf", "2a", 0, 0, 0], ["Ti", "2c", 0, 0.5, 0.25], ["Ge", "2b", 0, 0, 0.5], ["Ge", "2d", 0, 0.5, 0.75], ["O", "8i", 0.1947, 0, 0.693], ["O", "8i", 0.3138, 0, 0.0522]], "relaxed_in": "r²SCAN", "starting_structure": "a calculated one from the Alexandria database"}, "ground_state": {"method": "r²SCAN", "program": "dft", "energy_above_hull_meV_per_atom": 110, "magnetic_order": "none"}, "notes_on_the_results": {"notes": ["Without the coupling, neither edge is a threefold level that lies clear of the other bands, so no split-off energy is given.", "Spins at the valence edge: the band's two branches lie within 1 meV of each other. Near Γ they have no splitting that is linear in k, or one with a coefficient under 0.05 eV Å.", "Spins at the conduction edge: the band's two branches lie within 1 meV of each other. Near the zone-boundary point k = (0.5, 0.5, 0) they have no splitting that is linear in k, or one with a coefficient under 0.05 eV Å. The fit gives about 0.021, which is too small to be resolved here."]}, "run_times": {"this_property": ["r²SCAN+SOC single point with band energies (12 atoms, 4×4×4 k-mesh, with a search for the band edges over many further k-points): 17 s on 16 vCPUs (AMD EPYC)."]}}